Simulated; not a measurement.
{"formula": "Ag4ScF7", "space_group": "C2/m", "property": "relaxed structure and formation energy", "method": {"name": "r²SCAN", "program": "dft", "known_error": "On oxides and halides in our tests, it missed measured formation enthalpies by 0.07 eV per atom and volumes by 1% on average. Its competing phases and elements may have used any of our builds. Put on one zero, their energies agreed within 0.13 meV per atom in nine of ten, but about one magnetic run in fifty ended in another state."}, "notes": ["The hull is built from a list of measured and predicted phases of these elements, in the same method. Most of those were relaxed by a learned potential and then loosely by DFT, which in a few left the potential's cell as it was.", "In our tests the cohesive energies of 22 transition metals missed by 0.4 eV per atom on average, and a compound carries its elements' errors in proportion.", "A label such as Ag1 counts that element's sites, in the structure's order.", "The formation energy is relative to fcc Ag, hcp Sc (ferromagnetic in r²SCAN, unlike the real metal; the moments lower that metal by about 40 meV per Sc atom) and F₂ molecules.", "Our list of phases has no other structure of this formula, so none was compared.", "r²SCAN puts Cu's and Ag's filled d levels too high, so such a compound's gap is typically 1 to 2 eV too narrow, and can close."], "caution": "Some of these results are doubtful; see the notes after them.", "structure": {"cell": {"a": 16.534, "b": 4.028, "c": 5.506, "beta": 103.06}, "sites": [["Ag", "4i", 0.2891, 0, 0.7801], ["Ag", "4i", 0.4099, 0, 0.4625], ["Sc", "2a", 0, 0, 0], ["F", "2b", 0, 0.5, 0], ["F", "4i", 0.0672, 0, 0.7418], ["F", "4i", 0.1047, 0, 0.2695], ["F", "4i", 0.2742, 0, 0.2295]], "relaxed_in": "r²SCAN", "before_relaxation": {"source": "a calculated one from the Alexandria database", "space_group": "C2/m", "cell": {"a": 16.669, "b": 4.006, "c": 7.156, "beta": 109.45}, "sites": [["Ag", "4i", 0.2875, 0, 0.7238], ["Ag", "4i", 0.4224, 0, 0.3341], ["Sc", "2a", 0, 0, 0], ["F", "2b", 0, 0.5, 0], ["F", "4i", 0.0107, 0, 0.7222], ["F", "4i", 0.1279, 0, 0.1121], ["F", "4i", 0.2996, 0, 0.3866]]}}, "values": {"formation_energy_eV_per_atom": -2.14, "energy_above_hull_meV_per_atom": 60, "cohesive_energy_eV_per_atom": 3.94, "band_gap_eV": 1.31, "gap_is_direct": false, "least_direct_gap_eV": 1.35, "density_g_per_cm3": 5.67, "volume_Å3_per_atom": 14.89, "magnetic_order": "none", "dimensions_of_bonding": 3, "is_polar": false, "nearest_neighbours_Å": {"Sc–F": 1.99, "Ag–F": 2.26}, "neighbours": {"Ag1": "5 F (2 at 2.26, 1 at 2.54 and 2 at 2.73 Å, the nearest two 126° apart) and 1 Ag at 2.94 Å [1 more F at 2.99 Å]", "Ag2": "5 F (1 at 2.32, 2 at 2.38 and 2 at 2.54 Å) and 2 Ag at 2.91 and 2.94 Å [1 more F at 3.00 Å]", "Sc": "6 F (2 at 1.99 and 4 at 2.01 Å) [ScF₆ octahedron]", "F1": "2 Sc at 2.01 Å (180° apart)", "F2": "1 Sc at 1.99 Å and 2 Ag at 2.38 Å", "F3": "1 Sc at 2.01 Å and 4 Ag (2 at 2.54 and 2 at 2.73 Å)", "F4": "4 Ag (2 at 2.26, 1 at 2.32 and 1 at 2.54 Å)"}, "shortest_distances_of_other_pairs_Å": {"Ag–Sc": 3.61}, "lowest_mixture_of_other_formulas": [{"formula": "Ag2ScF5", "space_group": "Pnma", "share_of_atoms": 0.667, "formation_energy_eV_per_atom": -2.72, "structure_is_by_analogy": true}, {"formula": "AgF", "space_group": "P6_3/mmc", "share_of_atoms": 0.333, "formation_energy_eV_per_atom": -1.159, "structure_is_from": "our own calculations"}], "energy_above_that_mixture_meV_per_atom": 60}, "notes_on_the_results": {"notes": ["DFT reaches this structure both by itself and after a learned potential has taken the relaxation's first steps. No distortion of lower symmetry was looked for, except any that an order of spins or orbitals brings, so the crystal may be unstable against one.", "In a separate calculation of its elastic constants at 0 K, a strain lowered the structure's energy, so it came out mechanically unstable. These values are for it undistorted.", "The crystal's relaxation moved far from the starting structure.", "Through its 5 F, Ag1 shares edges with 5 Ag, and corners with 5 Ag (Ag–F–Ag 104 to 142°) and 2 Sc. Through its 5 F, Ag2 shares edges with 3 Ag, and corners with 5 Ag (Ag–F–Ag 104 to 142°) and 4 Sc. Through its 6 F, Sc shares corners with 12 Ag and 2 Sc (Sc–F–Sc 180°).", "The AgF in the mixture lies 20 meV per atom below a measured form, which is in space group Fm-3m (COD 9008598).", "No moments survive from a start with parallel spins.", "The band gap is indirect, from a point near k = (0.08, 0.1, −0.5) to Γ. The least direct gap lies at Γ. Here k is in the reciprocal axes of the conventional cell."]}, "run_times": {"relaxation_and_ground_state": ["The learned potential PET-MAD, first guess at the structure, which DFT may not use (12 atoms): 21 s on 4 vCPUs (AMD EPYC).", "r²SCAN single point, 3 runs (12 atoms): from 11 s (64 k-points, spin-polarised) to 21 s (240 k-points) on 4 vCPUs (AMD EPYC), summing to 45 s.", "r²SCAN relaxation, 3 runs (12 atoms): from 7 s (36 k-points, 2 steps) to 21 s (36 k-points, 12 steps) on 4 vCPUs (AMD EPYC), summing to 47 s.", "r²SCAN single point with band energies (12 atoms, 48 k-points, bands at 108 k-points): 7 s on 16 vCPUs (AMD EPYC).", "r²SCAN single point with band energies (12 atoms, 48 k-points, bands at 20 k-points): 9 s on 4 vCPUs (AMD EPYC).", "Together these used 10 vCPU-minutes."]}}